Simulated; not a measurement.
{"material": "A free film of antipolar orthorhombic (Pbca) Hf0.5Zr0.5O2 with (001) faces, 6 layers of cations thick, at its crystal's own lattice, bare, doped with 1 × (1 Si for Hf) in the cell", "series": ["A free film of Hf0.5Zr0.5O2, 6 layers of cations thick, with 4 in each, at its crystal's own lattice, doped with 1 × (1 Si for Hf) in the cell. What changes is the phase and its face.", "A free film of a compound in the phase antipolar orthorhombic (Pbca) with (001) faces, 6 layers of cations thick, at its crystal's own lattice, bare, doped with 1 × (1 Si for the host's cation) in the cell. What changes is the compound.", "A free film of antipolar orthorhombic (Pbca) Hf0.5Zr0.5O2 with (001) faces, 6 layers of cations thick, at its crystal's own lattice, bare, doped with 1 × (a dopant's neutral group) in the cell. What changes is the dopant."], "method": "Plane-wave PAW DFT in VASP 6.6.1, with static nuclei and a 600 eV cutoff, on a neutral periodic film of Zr12Hf11SiO48 with 14 Å of vacuum and a dipole correction. It was cut from the crystal's r²SCAN+rVV10 structure (indexed on a cell of 10.024, 5.238 and 5.063 Å at 90.0°, 90.0° and 90.0°), with a face of 5.238 × 10.024 Å at 90.0°. Hf and Zr fill alternate planes, which cross the film. Energies are on a 2×1 k-mesh that is shifted off Γ. Levels are on a 2×2 one with Γ, which can miss a band's edge, and so are HSE06's energies, as differences from r²SCAN+rVV10's. One-shot HSE06 is HSE06's energy and levels on r²SCAN+rVV10's orbitals, without self-consistency. There is no vibrational energy, substrate or electrode. The cell has 24 cation sites, 4 in each layer, so the dopants aren't dilute. At each depth the learned potential PET-MAD, with an electrostatic term of ours, searched their sites and surroundings, from the undoped film's r²SCAN+rVV10 structure. Both faces are grooved, as each outer plane has only half of its cations, in ridges. The layers here are equal groups of cations in order of height, so the top one is the ridge and half of the plane under it, and the second has the rest of that plane and half of the next. The middle has that one's other half, so a dopant there can lie as near a face as one in the second layer. Depths count from halfway up the ridge. The dopants stay in the named layers of cations, or for an anion beside them, and anything that only balances their charge may lie about a layer further. The middle is only 2 layers under a face's, so it isn't the bulk. It is both central layers, which dopants may share, so the sign of the vacuum's step there can depend on which the search took. A dopant may also take a Zr's place, and that Zr then takes a nearby Hf's in its layer. r²SCAN+rVV10 relaxed the lowest few, with every atom free and steps from PET-MAD, and the other functionals' values are single points on the lowest that keeps the phase, or failing that the lowest. For the solution energy the undoped film takes up 1 cation of α-cristobalite and gives off 1 cation of monoclinic HfO2. By our own mark, a doped film keeps its phase if the bonds of the half of its cations that lie furthest from the dopants are, as vectors, within 0.16 Å of the undoped film's on average.", "known_errors": ["r²SCAN+rVV10's segregation energies, against 4 estimated from annealed surfaces (Y in ZrO2 and Al2O3, Ca in MgO and Mg in Al2O3): 143% off on average (our mark is 50%), and 3 are too large in size; 4 of 4 have the right sign. This missed our marks. Their trends across dopants, and the solution energies, are unchecked.", "The crystals' ionisation energies in HSE06, one-shot or self-consistent, against 9 from photoemission on oxides and GaN: 7% off on average (our mark is 10%), and 3 are too large in size; the changes between them are 71% off (mark 50%), and 24 of 27 go the right way. This missed our marks.", "A search with twice the effort, from another seed, found a lower form, by over 0.05 eV a cell, in 3 of 35 of the dopants' depths that keep their phase. The largest gain was 1.05 eV a cell, or 70% of their mean solution energy.", "In PBEsol, Quantum ESPRESSO's energies for each area differ from VASP's by 1.1% on average, in 82 of our bare films.", "On average over the 306 of our bare Hf0.5Zr0.5O2 films that had both, one-shot HSE06 differs from self-consistent HSE06 by 0.2% in the energy for each area, +0.05 eV (+0.6%) in the ionisation energy and +0.13 eV (+2.4%) in the gap.", "A dopant's own empty level may be further off. One-shot gaps are wider than self-consistent ones by 10% in TiO2, 32% in CeO2, and within 5% of them in our other compounds that had both.", "A doped film often has several nearly tied forms, and which is lowest can change the vacuum's step by 1 eV, or as much as its whole size."], "doubts": ["Some of these results are doubtful; see the notes after them."], "thickness_at_the_crystal's_density_nm": 1.52, "segregation_energy_eV_per_Si": {"about": "The film's energy with the dopants there, over that with them in its middle.", "in the top layer": {"r²SCAN+rVV10": -2.523, "r²SCAN": -2.327, "PBEsol": -2.263, "LDA": -2.577, "one-shot HSE06": -2.211, "methods_agree_on_the_sign": "yes"}, "in the second layer": {"r²SCAN+rVV10": -1.545, "r²SCAN": -1.364, "PBEsol": -1.502, "LDA": -1.778, "one-shot HSE06": -1.342, "methods_agree_on_the_sign": "yes"}}, "about_the_edges": "Against the vacuum beside each face. The film's own edges are its last filled and first empty levels, wherever in the film they lie.", "the_undoped_film's_own_edges_eV": {"r²SCAN+rVV10": {"top": {"ionisation_energy": 7.1, "electron_affinity": 3.23}, "bottom": {"ionisation_energy": 7.1, "electron_affinity": 3.23}, "gap": 3.87}, "one-shot HSE06": {"top": {"ionisation_energy": 7.85, "electron_affinity": 2.8}, "bottom": {"ionisation_energy": 7.85, "electron_affinity": 2.8}, "gap": 5.05}}, "about_the_sites": "Coordinations are Hoppe's effective ones, with their weighted bond lengths, and charges are Bader's.", "with_the_dopants": {"in the top layer": {"search": "PET-MAD relaxed 176 starts, of which 0 left the phase, and r²SCAN+rVV10 relaxed 2. Of PET-MAD's starts, 2 came from the forms that like dopants or hosts take. The others ended +0.03 eV from this one.", "r²SCAN+rVV10_change_in_the_bonds_far_from_them_A": 0.01, "that_change_in_each_layer_from_the_top_A": [0.4, 0.2, 0.05, 0.02, 0.01, 0.0], "solution_energy_eV_per_Si": {"r²SCAN+rVV10": -0.412, "r²SCAN": -0.179, "PBEsol": -0.311, "LDA": -0.586, "one-shot HSE06": 0.009, "methods_agree_on_the_sign": "too close to tell"}, "change_from_the_undoped_film_in_the_top's_vacuum_over_the_bottom's_eV": {"r²SCAN+rVV10": -1.36, "r²SCAN": -1.37, "PBEsol": -1.26, "LDA": -1.27}, "the_film's_own_edges_eV": {"r²SCAN+rVV10": {"top": {"ionisation_energy": 5.73, "electron_affinity": 1.86}, "bottom": {"ionisation_energy": 7.1, "electron_affinity": 3.23}, "gap": 3.87}, "one-shot HSE06": {"top": {"ionisation_energy": 6.48, "electron_affinity": 1.42}, "bottom": {"ionisation_energy": 7.85, "electron_affinity": 2.79}, "gap": 5.06}}, "r²SCAN+rVV10_sites": [{"what": "Si", "depth_under_the_top_layer_A": -0.74, "coordination": 4.9, "bond_A": 1.728, "bader_charge_e": 3.21}]}, "in the second layer": {"search": "PET-MAD relaxed 182 starts, of which 0 left the phase, and r²SCAN+rVV10 relaxed 3. Of PET-MAD's starts, 1 came from the forms that like dopants or hosts take. The others ended +0.26 and +0.30 eV from this one.", "r²SCAN+rVV10_change_in_the_bonds_far_from_them_A": 0.02, "that_change_in_each_layer_from_the_top_A": [0.67, 0.41, 0.12, 0.05, 0.02, 0.01], "solution_energy_eV_per_Si": {"r²SCAN+rVV10": 0.566, "r²SCAN": 0.785, "PBEsol": 0.45, "LDA": 0.214, "one-shot HSE06": 0.879, "methods_agree_on_the_sign": "yes"}, "change_from_the_undoped_film_in_the_top's_vacuum_over_the_bottom's_eV": {"r²SCAN+rVV10": -0.36, "r²SCAN": -0.36, "PBEsol": -0.32, "LDA": -0.32}, "the_film's_own_edges_eV": {"r²SCAN+rVV10": {"top": {"ionisation_energy": 6.74, "electron_affinity": 2.85}, "bottom": {"ionisation_energy": 7.1, "electron_affinity": 3.22}, "gap": 3.88}, "one-shot HSE06": {"top": {"ionisation_energy": 7.49, "electron_affinity": 2.43}, "bottom": {"ionisation_energy": 7.85, "electron_affinity": 2.79}, "gap": 5.06}}, "r²SCAN+rVV10_sites": [{"what": "Si", "depth_under_the_top_layer_A": 1.48, "coordination": 5.6, "bond_A": 1.785, "bader_charge_e": 3.24}]}, "in the middle": {"search": "PET-MAD relaxed 179 starts, of which 0 left the phase, and r²SCAN+rVV10 relaxed 3. Of PET-MAD's starts, 5 came from the forms that like dopants or hosts take. The others ended +0.02 and +0.04 eV from this one.", "r²SCAN+rVV10_change_in_the_bonds_far_from_them_A": 0.03, "that_change_in_each_layer_from_the_top_A": [0.07, 0.18, 0.32, 0.1, 0.03, 0.02], "solution_energy_eV_per_Si": {"r²SCAN+rVV10": 2.111, "r²SCAN": 2.149, "PBEsol": 1.951, "LDA": 1.992, "one-shot HSE06": 2.22, "methods_agree_on_the_sign": "yes"}, "change_from_the_undoped_film_in_the_top's_vacuum_over_the_bottom's_eV": {"r²SCAN+rVV10": 0.14, "r²SCAN": 0.14, "PBEsol": 0.14, "LDA": 0.13}, "the_film's_own_edges_eV": {"r²SCAN+rVV10": {"top": {"ionisation_energy": 7.23, "electron_affinity": 3.38}, "bottom": {"ionisation_energy": 7.09, "electron_affinity": 3.24}, "gap": 3.85}, "one-shot HSE06": {"top": {"ionisation_energy": 7.98, "electron_affinity": 2.91}, "bottom": {"ionisation_energy": 7.84, "electron_affinity": 2.77}, "gap": 5.07}}, "r²SCAN+rVV10_sites": [{"what": "Si", "depth_under_the_top_layer_A": 4.17, "coordination": 4.0, "bond_A": 1.67, "bader_charge_e": 3.18}]}}, "r²SCAN+rVV10_structure_with_the_dopants_in_the_top_layer": {"cell_A": [[5.238, 0.0, 0.0], [0.0, 10.024, 0.0], [0.0, 0.0, 29.7]], "fractional_positions": {"O": "0.3676 0.7495 0.7644; 0.8225 0.8091 0.7588; 0.2397 0.4832 0.7250; 0.7517 0.5284 0.7242; 0.7134 0.0153 0.7241; 0.2746 0.9671 0.7238; 0.1160 0.7082 0.6881; 0.6002 0.7974 0.6856; 0.1268 0.2084 0.6664; 0.6284 0.2921 0.6655; 0.7686 0.5241 0.6383; 0.2465 0.4747 0.6382; 0.7498 0.0285 0.6379; 0.2655 0.9800 0.6378; 0.8984 0.7992 0.6107; 0.3956 0.6970 0.6107; 0.8874 0.2909 0.5778; 0.3844 0.2066 0.5774; 0.7482 0.5229 0.5537; 0.2474 0.9774 0.5535; 0.2701 0.4754 0.5532; 0.7693 0.0248 0.5530; 0.1282 0.7050 0.5294; 0.6261 0.7918 0.5289; 0.6299 0.2893 0.4926; 0.1343 0.2075 0.4911; 0.7700 0.5237 0.4691; 0.2699 0.9766 0.4686; 0.2476 0.4772 0.4682; 0.7470 0.0234 0.4678; 0.3829 0.7069 0.4456; 0.8852 0.7904 0.4446; 0.8878 0.2925 0.4071; 0.3865 0.2037 0.4052; 0.7431 0.5250 0.3846; 0.2433 0.9746 0.3839; 0.2692 0.4768 0.3834; 0.7701 0.0228 0.3826; 0.1191 0.7063 0.3590; 0.6165 0.7903 0.3577; 0.2005 0.2439 0.3190; 0.7007 0.2532 0.3188; 0.7146 0.5143 0.2989; 0.2132 0.9882 0.2985; 0.2361 0.4985 0.2957; 0.7322 0.0024 0.2953; 0.7966 0.2917 0.2359; 0.2919 0.2050 0.2356", "Zr": "0.0410 0.6498 0.7519; 0.9757 0.9000 0.6826; 0.9753 0.3939 0.6816; 0.5437 0.3829 0.5962; 0.5446 0.8758 0.5956; 0.9758 0.3847 0.5115; 0.9737 0.8834 0.5102; 0.5434 0.3754 0.4270; 0.5412 0.8817 0.4252; 0.9681 0.8883 0.3405; 0.9704 0.4114 0.3375; 0.4804 0.3452 0.2669", "Si": "0.5366 0.8670 0.7373", "Hf": "0.4746 0.6001 0.6805; 0.4736 0.1105 0.6789; 0.0411 0.1135 0.5961; 0.0438 0.6194 0.5944; 0.4745 0.1108 0.5119; 0.4739 0.6126 0.5100; 0.0442 0.1184 0.4269; 0.0419 0.6144 0.4253; 0.4682 0.6079 0.3415; 0.4706 0.0898 0.3382; 0.9806 0.1516 0.2699"}}, "notes_on_the_results": {"doubts": ["With the host's own atoms put back, the film with the dopants in the second layer relaxes in PET-MAD to 1.12 eV over the undoped film, so its values probably include a lasting rearrangement of the host."]}, "run_times": ["a crystal's r²SCAN+rVV10 relaxation in VASP, with steps from PET-MAD, 2 runs (12 to 24 atoms): 473 to 538 s each on 16 vCPUs (AMD EPYC).", "a search of the faces with the learned potential PET-MAD, 6 runs (72 atoms): 213 to 472 s each on 16 vCPUs (AMD EPYC, Intel Xeon).", "a film's r²SCAN+rVV10 relaxation in VASP, with steps from PET-MAD, 14 runs (72 atoms): 491 to 1,461 s each on 16 vCPUs (AMD EPYC, Intel Xeon).", "relaxations with the learned potential PET-MAD, 4 runs (72 atoms): 51 to 101 s each on 8 vCPUs (AMD EPYC, Intel Xeon).", "a search of the dopants' sites with the learned potential PET-MAD, 6 runs (72 atoms): 142 to 262 s each on 32 vCPUs (Intel Xeon).", "a search of the dopants' sites with the learned potential PET-MAD, 3 runs (72 atoms): 25 to 107 s each on 8 vCPUs (Intel Xeon).", "a film's single points in VASP, in r²SCAN+rVV10, r²SCAN, PBEsol and the LDA, with Bader's charges by critic2, 4 runs (72 atoms): 1,571 to 2,033 s each on 16 vCPUs (AMD EPYC).", "a film's one-shot HSE06 single point in VASP, after one in r²SCAN+rVV10, 4 runs (72 atoms): 1,085 to 1,650 s each on 32 vCPUs (AMD EPYC, Intel Xeon).", "a crystal's single points in VASP, in r²SCAN+rVV10, r²SCAN, PBEsol and the LDA, with Bader's charges by critic2, 2 runs (12 to 24 atoms): 203 to 455 s each on 8 vCPUs (AMD EPYC).", "a crystal's one-shot HSE06 single point in VASP, after one in r²SCAN+rVV10 (24 atoms): 337 s on 16 vCPUs (AMD EPYC).", "a crystal's r²SCAN+rVV10 relaxation in VASP, with steps from PET-MAD (12 atoms): 447 s on 8 vCPUs (AMD EPYC).", "a crystal's one-shot HSE06 single point in VASP, after one in r²SCAN+rVV10, 2 runs (12 atoms): 104 to 135 s each on 8 vCPUs (AMD EPYC).", "a crystal's single points in VASP, in r²SCAN+rVV10, r²SCAN, PBEsol and the LDA, with Bader's charges by critic2 (12 atoms): 176 s on 16 vCPUs (AMD EPYC)."]}